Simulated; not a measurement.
{"material": "amorphous Ge₀.₉Mg₀.₁O₁.₉ on GaN", "family": "amorphous insulators on GaN and silicon carbide", "design": {"channel": "GaN", "host": "Ge", "guest": "Mg", "share": 0.1, "nitrogen": 0}, "what": "one periodic stack of amorphous Ge₀.₉Mg₀.₁O₁.₉ and GaN(0001), with two interfaces", "formula": "Ga120Mg4Ge37H18N120O87", "method": "Quenched from the melt with the learned potential PET-MAD, and partly relaxed in r²SCAN with the channel's inner planes held. The barriers use this stack's line-up, HSE06 edges for the channel, and dielectric-dependent PBE0 edges for the vibrating glass. The channel is two mirrored halves, whose backs are capped with hydrogen and face each other across a gap.", "check_against_measurements": {"summary": "Barriers for holes were compared with 18 photoemission values from three groups, mostly of simple oxides on GaN. A change of insulator within one group's values was 0.63 eV off, against 1.03 eV for predicting no change, but among the metal oxides alone it was hardly better than predicting no change. Barriers for electrons failed the same check (1.6 eV off, no better than no change), and oxynitrides, the interface's own dipole and the other properties are unchecked.", "properties": {"barrier for holes": {"bar": "missed, with an error in a change of 0.63 eV, where 0.5 was allowed and predicting no change gives 1.03", "least_change_taken_as_resolved": "0.65 eV"}}, "failed": {"barrier for electrons": "an error in a change of 1.63 eV, against a bar of 0.50 and 1.60 for predicting no change"}}, "known_limit": "Against 12 measured cases on GaN and SiC, ten of this method's conduction edges were within about 0.8 eV, as often high as low. MgO's was about 3 eV too low, and that of an oxide of Al and Ti 1.5 eV too high. So a change in the barrier for electrons between insulators was no better than predicting none.", "caveats": ["By our own rule, a cell is partly crystallised if its cations' strongest Bragg peak is over half a perfect crystal's. Glassy ones have 0.15 to 0.4 of it, and some lie between.", "The hybrid's gaps of these glasses can miss those of real films by about 2 eV either way. Silica's is 9.9 eV against a measured 8.9 (Afanas'ev and Stesmans, 2000), and MgO's barriers on GaN are 2.3 eV for holes and 0.1 for electrons, against a measured 1.2 and 2.8 (Supardan and colleagues, 2019)."], "quench_ps": 13.8, "partly_crystallised": false, "strongest_bragg_peak_of_the_cations": 0.29, "barriers_ev": {"electrons": 0.911, "holes": 2.215}, "r2scan_gap_at_one_k_point_ev": 1.794, "largest_force_left_ev_angstrom": 0.059, "structure_from_learned_potential": {"lattice_angstrom": [[9.567, 5.524, 0.0], [-9.567, 5.524, 0.0], [0.0, 0.0, 47.934]], "sites_fractional": [["Ga", 0.0063, 0.5071, 0.5834], ["Ga", 0.175, 0.8512, 0.5844], ["Ga", 0.989, 0.9936, 0.5842], ["Ga", 0.1693, 0.3382, 0.5871], ["Ga", 0.3425, 0.6769, 0.5863], ["Ga", 0.3337, 0.1714, 0.5898], ["Ga", 0.5067, 0.5135, 0.5836], ["Ga", 0.6769, 0.8302, 0.5857], ["Ga", 0.5049, 0.008, 0.5836], ["Ga", 0.6686, 0.3379, 0.5838], ["Ga", 0.8471, 0.67, 0.5849], ["Ga", 0.8327, 0.1682, 0.5837], ["N", 0.1735, 0.6791, 0.5725], ["N", 0.3418, 0.0136, 0.5714], ["N", 0.1634, 0.1665, 0.575], ["N", 0.3356, 0.5051, 0.5725], ["N", 0.5084, 0.8401, 0.5726], ["N", 0.5001, 0.3396, 0.5727], ["N", 0.6802, 0.6668, 0.5707], ["N", 0.8313, 0.0039, 0.5696], ["N", 0.6704, 0.1746, 0.5706], ["N", 0.8396, 0.5036, 0.5713], ["N", 0.0041, 0.8366, 0.5706], ["N", 0.0037, 0.3376, 0.5724], ["Ga", 0.1683, 0.6692, 0.5314], ["Ga", 0.3346, 0.0026, 0.5311], ["Ga", 0.1668, 0.1666, 0.5326], ["Ga", 0.3332, 0.5005, 0.5314], ["Ga", 0.5014, 0.8342, 0.5317], ["Ga", 0.4992, 0.3332, 0.5317], ["Ga", 0.6687, 0.6669, 0.5306], ["Ga", 0.8327, 0.0, 0.5302], ["Ga", 0.6672, 0.1675, 0.5305], ["Ga", 0.834, 0.5007, 0.5307], ["Ga", 0.0003, 0.8334, 0.5305], ["Ga", 0.0005, 0.3333, 0.5314], ["N", 0.0, 0.5, 0.5178], ["N", 0.1667, 0.8333, 0.5178], ["N", 0.0, 0.0, 0.5178], ["N", 0.1667, 0.3333, 0.5178], ["N", 0.3333, 0.6667, 0.5178], ["N", 0.3333, 0.1667, 0.5178], ["N", 0.5, 0.5, 0.5178], ["N", 0.6667, 0.8333, 0.5178], ["N", 0.5, 0.0, 0.5178], ["N", 0.6667, 0.3333, 0.5178], ["N", 0.8333, 0.6667, 0.5178], ["N", 0.8333, 0.1667, 0.5178], ["Ga", 0.0, 0.5, 0.477], ["Ga", 0.1667, 0.8333, 0.477], ["Ga", 0.0, 0.0, 0.477], ["Ga", 0.1667, 0.3333, 0.477], ["Ga", 0.3333, 0.6667, 0.477], ["Ga", 0.3333, 0.1667, 0.477], ["Ga", 0.5, 0.5, 0.477], ["Ga", 0.6667, 0.8333, 0.477], ["Ga", 0.5, 0.0, 0.477], ["Ga", 0.6667, 0.3333, 0.477], ["Ga", 0.8333, 0.6667, 0.477], ["Ga", 0.8333, 0.1667, 0.477], ["N", 0.1667, 0.6667, 0.4636], ["N", 0.3333, 1.0, 0.4636], ["N", 0.1667, 0.1667, 0.4636], ["N", 0.3333, 0.5, 0.4636], ["N", 0.5, 0.8333, 0.4636], ["N", 0.5, 0.3333, 0.4636], ["N", 0.6667, 0.6667, 0.4636], ["N", 0.8333, 1.0, 0.4636], ["N", 0.6667, 0.1667, 0.4636], ["N", 0.8333, 0.5, 0.4636], ["N", 0.0, 0.8333, 0.4636], ["N", 1.0, 0.3333, 0.4636], ["Ga", 0.1667, 0.6667, 0.4228], ["Ga", 0.3333, 1.0, 0.4228], ["Ga", 0.1667, 0.1667, 0.4228], ["Ga", 0.3333, 0.5, 0.4228], ["Ga", 0.5, 0.8333, 0.4228], ["Ga", 0.5, 0.3333, 0.4228], ["Ga", 0.6667, 0.6667, 0.4228], ["Ga", 0.8333, 1.0, 0.4228], ["Ga", 0.6667, 0.1667, 0.4228], ["Ga", 0.8333, 0.5, 0.4228], ["Ga", 0.0, 0.8333, 0.4228], ["Ga", 1.0, 0.3333, 0.4228], ["N", 0.0, 0.5, 0.4094], ["N", 0.1667, 0.8333, 0.4094], ["N", 0.0, 0.0, 0.4094], ["N", 0.1667, 0.3333, 0.4094], ["N", 0.3333, 0.6667, 0.4094], ["N", 0.3333, 0.1667, 0.4094], ["N", 0.5, 0.5, 0.4094], ["N", 0.6667, 0.8333, 0.4094], ["N", 0.5, 0.0, 0.4094], ["N", 0.6667, 0.3333, 0.4094], ["N", 0.8333, 0.6667, 0.4094], ["N", 0.8333, 0.1667, 0.4094], ["Ga", 0.0, 0.5, 0.3686], ["Ga", 0.1667, 0.8333, 0.3686], ["Ga", 0.0, 0.0, 0.3686], ["Ga", 0.1667, 0.3333, 0.3686], ["Ga", 0.3333, 0.6667, 0.3686], ["Ga", 0.3333, 0.1667, 0.3686], ["Ga", 0.5, 0.5, 0.3686], ["Ga", 0.6667, 0.8333, 0.3686], ["Ga", 0.5, 0.0, 0.3686], ["Ga", 0.6667, 0.3333, 0.3686], ["Ga", 0.8333, 0.6667, 0.3686], ["Ga", 0.8333, 0.1667, 0.3686], ["N", 0.1667, 0.6667, 0.3553], ["N", 0.3333, 1.0, 0.3553], ["N", 0.1667, 0.1667, 0.3553], ["N", 0.3333, 0.5, 0.3553], ["N", 0.5, 0.8333, 0.3553], ["N", 0.5, 0.3333, 0.3553], ["N", 0.6667, 0.6667, 0.3553], ["N", 0.8333, 1.0, 0.3553], ["N", 0.6667, 0.1667, 0.3553], ["N", 0.8333, 0.5, 0.3553], ["N", 0.0, 0.8333, 0.3553], ["N", 1.0, 0.3333, 0.3553], ["H", 0.3333, 1.0, 0.334], ["H", 0.1667, 0.1667, 0.334], ["H", 0.3333, 0.5, 0.334], ["H", 0.5, 0.8333, 0.334], ["H", 0.6667, 0.6667, 0.334], ["H", 0.6667, 0.1667, 0.334], ["H", 0.8333, 0.5, 0.334], ["H", 0.0, 0.8333, 0.334], ["H", 1.0, 0.3333, 0.334], ["Ga", 0.0082, 0.504, 0.9972], ["Ga", 0.1602, 0.8246, 0.9989], ["Ga", 0.9958, 0.9949, 0.0029], ["Ga", 0.1563, 0.3265, 0.9978], ["Ga", 0.3358, 0.6697, 0.0005], ["Ga", 0.3273, 0.1655, 0.9998], ["Ga", 0.4996, 0.4946, 0.9984], ["Ga", 0.6649, 0.8315, 0.0008], ["Ga", 0.499, 0.0019, 0.0004], ["Ga", 0.6734, 0.3348, 0.9992], ["Ga", 0.8285, 0.663, 0.0031], ["Ga", 0.8317, 0.1668, 0.9987], ["N", 0.1701, 0.6664, 0.0141], ["N", 0.3267, 0.9977, 0.0118], ["N", 0.1639, 0.1663, 0.0138], ["N", 0.3302, 0.4951, 0.0102], ["N", 0.4992, 0.8345, 0.0145], ["N", 0.4992, 0.3284, 0.0125], ["N", 0.6583, 0.6615, 0.0144], ["N", 0.8309, 0.0, 0.0137], ["N", 0.6662, 0.1672, 0.0134], ["N", 0.8404, 0.5005, 0.0135], ["N", 0.9979, 0.8288, 0.0147], ["N", 0.9977, 0.3337, 0.0128], ["Ga", 0.1665, 0.6662, 0.054], ["Ga", 0.332, 0.9993, 0.0533], ["Ga", 0.1668, 0.1675, 0.0542], ["Ga", 0.3328, 0.4989, 0.0529], ["Ga", 0.4998, 0.8335, 0.0544], ["Ga", 0.5004, 0.3327, 0.0535], ["Ga", 0.6649, 0.6659, 0.0545], ["Ga", 0.8326, 0.0006, 0.0541], ["Ga", 0.6671, 0.1671, 0.0538], ["Ga", 0.8352, 0.4995, 0.0539], ["Ga", 0.0005, 0.8326, 0.0547], ["Ga", 0.9998, 0.3339, 0.0533], ["N", 0.0, 0.5, 0.0675], ["N", 0.1667, 0.8333, 0.0675], ["N", 0.0, 0.0, 0.0675], ["N", 0.1667, 0.3333, 0.0675], ["N", 0.3333, 0.6667, 0.0675], ["N", 0.3333, 0.1667, 0.0675], ["N", 0.5, 0.5, 0.0675], ["N", 0.6667, 0.8333, 0.0675], ["N", 0.5, 0.0, 0.0675], ["N", 0.6667, 0.3333, 0.0675], ["N", 0.8333, 0.6667, 0.0675], ["N", 0.8333, 0.1667, 0.0675], ["Ga", 0.0, 0.5, 0.1084], ["Ga", 0.1667, 0.8333, 0.1084], ["Ga", 0.0, 0.0, 0.1084], ["Ga", 0.1667, 0.3333, 0.1084], ["Ga", 0.3333, 0.6667, 0.1084], ["Ga", 0.3333, 0.1667, 0.1084], ["Ga", 0.5, 0.5, 0.1084], ["Ga", 0.6667, 0.8333, 0.1084], ["Ga", 0.5, 0.0, 0.1084], ["Ga", 0.6667, 0.3333, 0.1084], ["Ga", 0.8333, 0.6667, 0.1084], ["Ga", 0.8333, 0.1667, 0.1084], ["N", 0.1667, 0.6667, 0.1217], ["N", 0.3333, 1.0, 0.1217], ["N", 0.1667, 0.1667, 0.1217], ["N", 0.3333, 0.5, 0.1217], ["N", 0.5, 0.8333, 0.1217], ["N", 0.5, 0.3333, 0.1217], ["N", 0.6667, 0.6667, 0.1217], ["N", 0.8333, 1.0, 0.1217], ["N", 0.6667, 0.1667, 0.1217], ["N", 0.8333, 0.5, 0.1217], ["N", 0.0, 0.8333, 0.1217], ["N", 1.0, 0.3333, 0.1217], ["Ga", 0.1667, 0.6667, 0.1625], ["Ga", 0.3333, 1.0, 0.1625], ["Ga", 0.1667, 0.1667, 0.1625], ["Ga", 0.3333, 0.5, 0.1625], ["Ga", 0.5, 0.8333, 0.1625], ["Ga", 0.5, 0.3333, 0.1625], ["Ga", 0.6667, 0.6667, 0.1625], ["Ga", 0.8333, 1.0, 0.1625], ["Ga", 0.6667, 0.1667, 0.1625], ["Ga", 0.8333, 0.5, 0.1625], ["Ga", 0.0, 0.8333, 0.1625], ["Ga", 1.0, 0.3333, 0.1625], ["N", 0.0, 0.5, 0.1759], ["N", 0.1667, 0.8333, 0.1759], ["N", 0.0, 0.0, 0.1759], ["N", 0.1667, 0.3333, 0.1759], ["N", 0.3333, 0.6667, 0.1759], ["N", 0.3333, 0.1667, 0.1759], ["N", 0.5, 0.5, 0.1759], ["N", 0.6667, 0.8333, 0.1759], ["N", 0.5, 0.0, 0.1759], ["N", 0.6667, 0.3333, 0.1759], ["N", 0.8333, 0.6667, 0.1759], ["N", 0.8333, 0.1667, 0.1759], ["Ga", 0.0, 0.5, 0.2167], ["Ga", 0.1667, 0.8333, 0.2167], ["Ga", 0.0, 0.0, 0.2167], ["Ga", 0.1667, 0.3333, 0.2167], ["Ga", 0.3333, 0.6667, 0.2167], ["Ga", 0.3333, 0.1667, 0.2167], ["Ga", 0.5, 0.5, 0.2167], ["Ga", 0.6667, 0.8333, 0.2167], ["Ga", 0.5, 0.0, 0.2167], ["Ga", 0.6667, 0.3333, 0.2167], ["Ga", 0.8333, 0.6667, 0.2167], ["Ga", 0.8333, 0.1667, 0.2167], ["N", 0.1667, 0.6667, 0.2301], ["N", 0.3333, 1.0, 0.2301], ["N", 0.1667, 0.1667, 0.2301], ["N", 0.3333, 0.5, 0.2301], ["N", 0.5, 0.8333, 0.2301], ["N", 0.5, 0.3333, 0.2301], ["N", 0.6667, 0.6667, 0.2301], ["N", 0.8333, 1.0, 0.2301], ["N", 0.6667, 0.1667, 0.2301], ["N", 0.8333, 0.5, 0.2301], ["N", 0.0, 0.8333, 0.2301], ["N", 1.0, 0.3333, 0.2301], ["H", 0.3333, 1.0, 0.2514], ["H", 0.1667, 0.1667, 0.2514], ["H", 0.3333, 0.5, 0.2514], ["H", 0.5, 0.8333, 0.2514], ["H", 0.6667, 0.6667, 0.2514], ["H", 0.6667, 0.1667, 0.2514], ["H", 0.8333, 0.5, 0.2514], ["H", 0.0, 0.8333, 0.2514], ["H", 1.0, 0.3333, 0.2514], ["O", 0.529, 0.626, 0.8353], ["O", 0.962, 0.3356, 0.8013], ["O", 0.6769, 0.892, 0.8664], ["Ge", 0.2619, 0.967, 0.9085], ["O", 0.0154, 0.3711, 0.742], ["O", 0.598, 0.618, 0.714], ["O", 0.9027, 0.5631, 0.8254], ["O", 0.8481, 0.8865, 0.613], ["O", 0.9888, 0.5708, 0.7219], ["O", 0.0695, 0.6638, 0.7772], ["O", 0.8065, 0.1894, 0.8513], ["O", 0.5818, 0.3958, 0.9162], ["Ge", 0.4984, 0.0592, 0.7936], ["O", 0.8466, 0.4999, 0.6703], ["O", 0.6464, 0.8308, 0.9631], ["O", 0.6152, 0.9065, 0.6566], ["O", 0.5246, 0.684, 0.7663], ["O", 0.2956, 0.3364, 0.9168], ["Ge", 0.4715, 0.3392, 0.7905], ["O", 0.8285, 0.6148, 0.9199], ["O", 0.7068, 0.7156, 0.661], ["Ge", 0.7066, 0.3523, 0.6553], ["O", 0.0266, 0.5182, 0.623], ["O", 0.4373, 0.9193, 0.77], ["O", 0.1916, 0.7512, 0.8337], ["O", 0.6887, 0.1886, 0.6657], ["O", 0.3986, 0.1448, 0.9139], ["Ge", 0.9996, 0.6062, 0.6518], ["Ge", 0.5641, 0.7341, 0.6489], ["Ge", 0.3832, 0.255, 0.6596], ["O", 0.2515, 0.9541, 0.8721], ["O", 0.2536, 0.738, 0.7296], ["O", 0.519, 0.0436, 0.8726], ["O", 0.3766, 0.273, 0.624], ["Ge", 0.3804, 0.5201, 0.76], ["Ge", 0.1953, 0.667, 0.942], ["O", 0.3431, 0.3516, 0.8105], ["Ge", 0.8624, 0.8031, 0.6427], ["O", 0.135, 0.7705, 0.6627], ["O", 0.1042, 0.2646, 0.9606], ["Ge", 0.3451, 0.8912, 0.8525], ["O", 0.7224, 0.6017, 0.8643], ["O", 0.5518, 0.8489, 0.721], ["Ge", 0.186, 0.5173, 0.6387], ["O", 0.4262, 0.0145, 0.7135], ["Ge", 0.8262, 0.1781, 0.8162], ["O", 0.1046, 0.2083, 0.7759], ["O", 0.8207, 0.6767, 0.7762], ["Ge", 0.8943, 0.5801, 0.7904], ["O", 0.5031, 0.0017, 0.9624], ["Ge", 0.4279, 0.8928, 0.7341], ["O", 0.2645, 0.8154, 0.9178], ["O", 0.4019, 0.0064, 0.8234], ["Ge", 0.8226, 0.56, 0.8859], ["Ge", 0.5844, 0.5059, 0.8422], ["O", 0.8222, 0.1803, 0.961], ["Ge", 0.8852, 0.3148, 0.8797], ["O", 0.3181, 0.5121, 0.7238], ["Ge", 0.045, 0.0911, 0.8049], ["O", 0.9882, 0.3693, 0.9108], ["O", 0.0015, 0.9239, 0.6628], ["Ge", 0.0962, 0.7214, 0.743], ["O", 0.3417, 0.352, 0.6831], ["O", 0.2935, 0.1823, 0.9599], ["O", 0.4409, 0.4016, 0.7589], ["Ge", 0.107, 0.1085, 0.9429], ["O", 0.8061, 0.8745, 0.7435], ["O", 0.9069, 0.6829, 0.6262], ["Ge", 0.4176, 0.3037, 0.9339], ["Ge", 0.0758, 0.3494, 0.7752], ["O", 0.6792, 0.1317, 0.7958], ["Ge", 0.3056, 0.4825, 0.899], ["O", 0.0004, 0.9691, 0.9654], ["O", 0.7601, 0.3793, 0.88], ["O", 0.5144, 0.4625, 0.9595], ["O", 0.1389, 0.1361, 0.8365], ["O", 0.0231, 0.4464, 0.8577], ["Ge", 0.629, 0.7611, 0.7368], ["O", 0.8724, 0.0495, 0.8101], ["O", 0.9928, 0.1225, 0.9188], ["Ge", 0.6385, 0.0008, 0.8877], ["O", 0.312, 0.6747, 0.6243], ["Ge", 0.8703, 0.4058, 0.7389], ["O", 0.1822, 0.9573, 0.6166], ["O", 0.5542, 0.3178, 0.6742], ["O", 0.174, 0.3675, 0.6255], ["O", 0.997, 0.6667, 0.8779], ["O", 0.5462, 0.8739, 0.9135], ["Ge", 0.6552, 0.0618, 0.6395], ["Ge", 0.1612, 0.9359, 0.6527], ["Mg", 0.1531, 0.5353, 0.7119], ["O", 0.6949, 0.3772, 0.6209], ["O", 0.7057, 0.3694, 0.9619], ["O", 0.4588, 0.3353, 0.8578], ["O", 0.2394, 0.578, 0.9138], ["Ge", 0.5249, 0.8683, 0.9491], ["O", 0.7453, 0.2945, 0.718], ["Ge", 0.6949, 0.5058, 0.946], ["O", 0.483, 0.6007, 0.8911], ["Mg", 0.9699, 0.7955, 0.9439], ["O", 0.5549, 0.6856, 0.6138], ["O", 0.7989, 0.6638, 0.9658], ["Mg", 0.5514, 0.237, 0.8861], ["Ge", 0.2865, 0.298, 0.8454], ["O", 0.4208, 0.6156, 0.6692], ["O", 0.6229, 0.4512, 0.81], ["O", 0.1147, 0.5273, 0.6709], ["Ge", 0.5258, 0.7259, 0.8645], ["O", 0.3921, 0.762, 0.8591], ["O", 0.3575, 0.7148, 0.9614], ["Ge", 0.9517, 0.2401, 0.9362], ["O", 0.0747, 0.5113, 0.961], ["O", 0.0346, 0.9447, 0.789], ["Ge", 0.9253, 0.8425, 0.7621], ["O", 0.1182, 0.7676, 0.962], ["Mg", 0.5754, 0.1792, 0.7013], ["Ge", 0.0499, 0.6105, 0.8482], ["O", 0.2376, 0.3961, 0.8657], ["O", 0.5074, 0.034, 0.6215], ["O", 0.0454, 0.8448, 0.7368], ["O", 0.8054, 0.4256, 0.7705], ["O", 0.2929, 0.0794, 0.6699], ["O", 0.2382, 0.5032, 0.7782], ["O", 0.8103, 0.1354, 0.6212], ["Ge", 0.4356, 0.5203, 0.6973], ["O", 0.115, 0.9707, 0.9212], ["O", 0.7684, 0.156, 0.9022], ["O", 0.4641, 0.187, 0.7793]]}, "structure_after_r2scan": {"lattice_angstrom": [[9.567, 5.524, 0.0], [-9.567, 5.524, 0.0], [0.0, 0.0, 47.934]], "sites_fractional": [["Ga", 0.0048, 0.5044, 0.5836], ["Ga", 0.1724, 0.8474, 0.5849], ["Ga", 0.9869, 0.9891, 0.5846], ["Ga", 0.1678, 0.3359, 0.5873], ["Ga", 0.3404, 0.6733, 0.5864], ["Ga", 0.334, 0.1715, 0.5892], ["Ga", 0.5051, 0.513, 0.5841], ["Ga", 0.6763, 0.8262, 0.5853], ["Ga", 0.5027, 0.0046, 0.5837], ["Ga", 0.6672, 0.3348, 0.5839], ["Ga", 0.8441, 0.6671, 0.5849], ["Ga", 0.8304, 0.1643, 0.5841], ["N", 0.1725, 0.6767, 0.5727], ["N", 0.3391, 0.0109, 0.5718], ["N", 0.1617, 0.1638, 0.5752], ["N", 0.333, 0.5021, 0.5722], ["N", 0.5077, 0.8366, 0.5728], ["N", 0.5001, 0.3395, 0.573], ["N", 0.6789, 0.6643, 0.5701], ["N", 0.8316, 0.0017, 0.5697], ["N", 0.6684, 0.1711, 0.5707], ["N", 0.838, 0.5009, 0.5716], ["N", 0.0023, 0.8333, 0.5707], ["N", 0.0013, 0.3345, 0.5727], ["Ga", 0.1682, 0.669, 0.5315], ["Ga", 0.3342, 0.0022, 0.5313], ["Ga", 0.1662, 0.1663, 0.5326], ["Ga", 0.3328, 0.5002, 0.5314], ["Ga", 0.5013, 0.8337, 0.5317], ["Ga", 0.4994, 0.3338, 0.5318], ["Ga", 0.6685, 0.6666, 0.5303], ["Ga", 0.8329, 0.0001, 0.5302], ["Ga", 0.6671, 0.1671, 0.5306], ["Ga", 0.8338, 0.5006, 0.5308], ["Ga", 0.9999, 0.833, 0.5305], ["Ga", 0.0002, 0.3329, 0.5315], ["N", 0.0, 0.5, 0.5178], ["N", 0.1667, 0.8333, 0.5178], ["N", 0.0, 0.0, 0.5178], ["N", 0.1667, 0.3333, 0.5178], ["N", 0.3333, 0.6667, 0.5178], ["N", 0.3333, 0.1667, 0.5178], ["N", 0.5, 0.5, 0.5178], ["N", 0.6667, 0.8333, 0.5178], ["N", 0.5, 0.0, 0.5178], ["N", 0.6667, 0.3333, 0.5178], ["N", 0.8333, 0.6667, 0.5178], ["N", 0.8333, 0.1667, 0.5178], ["Ga", 0.0, 0.5, 0.477], ["Ga", 0.1667, 0.8333, 0.477], ["Ga", 0.0, 0.0, 0.477], ["Ga", 0.1667, 0.3333, 0.477], ["Ga", 0.3333, 0.6667, 0.477], ["Ga", 0.3333, 0.1667, 0.477], ["Ga", 0.5, 0.5, 0.477], ["Ga", 0.6667, 0.8333, 0.477], ["Ga", 0.5, 0.0, 0.477], ["Ga", 0.6667, 0.3333, 0.477], ["Ga", 0.8333, 0.6667, 0.477], ["Ga", 0.8333, 0.1667, 0.477], ["N", 0.1667, 0.6667, 0.4636], ["N", 0.3333, 1.0, 0.4636], ["N", 0.1667, 0.1667, 0.4636], ["N", 0.3333, 0.5, 0.4636], ["N", 0.5, 0.8333, 0.4636], ["N", 0.5, 0.3333, 0.4636], ["N", 0.6667, 0.6667, 0.4636], ["N", 0.8333, 1.0, 0.4636], ["N", 0.6667, 0.1667, 0.4636], ["N", 0.8333, 0.5, 0.4636], ["N", 0.0, 0.8333, 0.4636], ["N", 1.0, 0.3333, 0.4636], ["Ga", 0.1667, 0.6667, 0.4228], ["Ga", 0.3333, 1.0, 0.4228], ["Ga", 0.1667, 0.1667, 0.4228], ["Ga", 0.3333, 0.5, 0.4228], ["Ga", 0.5, 0.8333, 0.4228], ["Ga", 0.5, 0.3333, 0.4228], ["Ga", 0.6667, 0.6667, 0.4228], ["Ga", 0.8333, 1.0, 0.4228], ["Ga", 0.6667, 0.1667, 0.4228], ["Ga", 0.8333, 0.5, 0.4228], ["Ga", 0.0, 0.8333, 0.4228], ["Ga", 1.0, 0.3333, 0.4228], ["N", 0.0, 0.5, 0.4094], ["N", 0.1667, 0.8333, 0.4094], ["N", 0.0, 0.0, 0.4094], ["N", 0.1667, 0.3333, 0.4094], ["N", 0.3333, 0.6667, 0.4094], ["N", 0.3333, 0.1667, 0.4094], ["N", 0.5, 0.5, 0.4094], ["N", 0.6667, 0.8333, 0.4094], ["N", 0.5, 0.0, 0.4094], ["N", 0.6667, 0.3333, 0.4094], ["N", 0.8333, 0.6667, 0.4094], ["N", 0.8333, 0.1667, 0.4094], ["Ga", 0.0, 0.5, 0.3686], ["Ga", 0.1667, 0.8333, 0.3686], ["Ga", 0.0, 0.0, 0.3686], ["Ga", 0.1667, 0.3333, 0.3686], ["Ga", 0.3333, 0.6667, 0.3686], ["Ga", 0.3333, 0.1667, 0.3686], ["Ga", 0.5, 0.5, 0.3686], ["Ga", 0.6667, 0.8333, 0.3686], ["Ga", 0.5, 0.0, 0.3686], ["Ga", 0.6667, 0.3333, 0.3686], ["Ga", 0.8333, 0.6667, 0.3686], ["Ga", 0.8333, 0.1667, 0.3686], ["N", 0.1667, 0.6667, 0.3553], ["N", 0.3333, 1.0, 0.3553], ["N", 0.1667, 0.1667, 0.3553], ["N", 0.3333, 0.5, 0.3553], ["N", 0.5, 0.8333, 0.3553], ["N", 0.5, 0.3333, 0.3553], ["N", 0.6667, 0.6667, 0.3553], ["N", 0.8333, 1.0, 0.3553], ["N", 0.6667, 0.1667, 0.3553], ["N", 0.8333, 0.5, 0.3553], ["N", 0.0, 0.8333, 0.3553], ["N", 1.0, 0.3333, 0.3553], ["H", 0.3333, 1.0, 0.334], ["H", 0.1667, 0.1667, 0.334], ["H", 0.3333, 0.5, 0.334], ["H", 0.5, 0.8333, 0.334], ["H", 0.6667, 0.6667, 0.334], ["H", 0.6667, 0.1667, 0.334], ["H", 0.8333, 0.5, 0.334], ["H", 0.0, 0.8333, 0.334], ["H", 1.0, 0.3333, 0.334], ["Ga", 0.0026, 0.4982, 0.9984], ["Ga", 0.1574, 0.8211, 0.9987], ["Ga", 0.9945, 0.9955, 0.0025], ["Ga", 0.1589, 0.3271, 0.0001], ["Ga", 0.3341, 0.6682, 0.0009], ["Ga", 0.3253, 0.1635, 0.9997], ["Ga", 0.4989, 0.4935, 0.9982], ["Ga", 0.6629, 0.8297, 0.0007], ["Ga", 0.4983, 0.0009, 0.0005], ["Ga", 0.6712, 0.3332, 0.9997], ["Ga", 0.8274, 0.6617, 0.003], ["Ga", 0.8313, 0.1669, 0.9995], ["N", 0.1667, 0.6626, 0.0138], ["N", 0.3248, 0.9951, 0.0115], ["N", 0.1629, 0.1641, 0.0143], ["N", 0.3319, 0.4964, 0.0109], ["N", 0.4974, 0.8332, 0.0144], ["N", 0.4971, 0.3271, 0.0126], ["N", 0.6577, 0.6605, 0.0142], ["N", 0.8286, 0.9983, 0.0136], ["N", 0.6647, 0.1659, 0.0137], ["N", 0.8383, 0.4993, 0.0139], ["N", 0.9971, 0.8289, 0.0142], ["N", 0.9981, 0.3327, 0.0139], ["Ga", 0.1661, 0.6658, 0.054], ["Ga", 0.3318, 0.9991, 0.0533], ["Ga", 0.1666, 0.1668, 0.0545], ["Ga", 0.3336, 0.4995, 0.0532], ["Ga", 0.4998, 0.8336, 0.0544], ["Ga", 0.4999, 0.3326, 0.0535], ["Ga", 0.6647, 0.6658, 0.0544], ["Ga", 0.8323, 0.0003, 0.0541], ["Ga", 0.6668, 0.1669, 0.054], ["Ga", 0.8349, 0.4995, 0.0542], ["Ga", 0.0003, 0.8327, 0.0545], ["Ga", 0.9996, 0.3337, 0.054], ["N", 0.0, 0.5, 0.0675], ["N", 0.1667, 0.8333, 0.0675], ["N", 0.0, 0.0, 0.0675], ["N", 0.1667, 0.3333, 0.0675], ["N", 0.3333, 0.6667, 0.0675], ["N", 0.3333, 0.1667, 0.0675], ["N", 0.5, 0.5, 0.0675], ["N", 0.6667, 0.8333, 0.0675], ["N", 0.5, 0.0, 0.0675], ["N", 0.6667, 0.3333, 0.0675], ["N", 0.8333, 0.6667, 0.0675], ["N", 0.8333, 0.1667, 0.0675], ["Ga", 0.0, 0.5, 0.1084], ["Ga", 0.1667, 0.8333, 0.1084], ["Ga", 0.0, 0.0, 0.1084], ["Ga", 0.1667, 0.3333, 0.1084], ["Ga", 0.3333, 0.6667, 0.1084], ["Ga", 0.3333, 0.1667, 0.1084], ["Ga", 0.5, 0.5, 0.1084], ["Ga", 0.6667, 0.8333, 0.1084], ["Ga", 0.5, 0.0, 0.1084], ["Ga", 0.6667, 0.3333, 0.1084], ["Ga", 0.8333, 0.6667, 0.1084], ["Ga", 0.8333, 0.1667, 0.1084], ["N", 0.1667, 0.6667, 0.1217], ["N", 0.3333, 1.0, 0.1217], ["N", 0.1667, 0.1667, 0.1217], ["N", 0.3333, 0.5, 0.1217], ["N", 0.5, 0.8333, 0.1217], ["N", 0.5, 0.3333, 0.1217], ["N", 0.6667, 0.6667, 0.1217], ["N", 0.8333, 1.0, 0.1217], ["N", 0.6667, 0.1667, 0.1217], ["N", 0.8333, 0.5, 0.1217], ["N", 0.0, 0.8333, 0.1217], ["N", 1.0, 0.3333, 0.1217], ["Ga", 0.1667, 0.6667, 0.1625], ["Ga", 0.3333, 1.0, 0.1625], ["Ga", 0.1667, 0.1667, 0.1625], ["Ga", 0.3333, 0.5, 0.1625], ["Ga", 0.5, 0.8333, 0.1625], ["Ga", 0.5, 0.3333, 0.1625], ["Ga", 0.6667, 0.6667, 0.1625], ["Ga", 0.8333, 1.0, 0.1625], ["Ga", 0.6667, 0.1667, 0.1625], ["Ga", 0.8333, 0.5, 0.1625], ["Ga", 0.0, 0.8333, 0.1625], ["Ga", 1.0, 0.3333, 0.1625], ["N", 0.0, 0.5, 0.1759], ["N", 0.1667, 0.8333, 0.1759], ["N", 0.0, 0.0, 0.1759], ["N", 0.1667, 0.3333, 0.1759], ["N", 0.3333, 0.6667, 0.1759], ["N", 0.3333, 0.1667, 0.1759], ["N", 0.5, 0.5, 0.1759], ["N", 0.6667, 0.8333, 0.1759], ["N", 0.5, 0.0, 0.1759], ["N", 0.6667, 0.3333, 0.1759], ["N", 0.8333, 0.6667, 0.1759], ["N", 0.8333, 0.1667, 0.1759], ["Ga", 0.0, 0.5, 0.2167], ["Ga", 0.1667, 0.8333, 0.2167], ["Ga", 0.0, 0.0, 0.2167], ["Ga", 0.1667, 0.3333, 0.2167], ["Ga", 0.3333, 0.6667, 0.2167], ["Ga", 0.3333, 0.1667, 0.2167], ["Ga", 0.5, 0.5, 0.2167], ["Ga", 0.6667, 0.8333, 0.2167], ["Ga", 0.5, 0.0, 0.2167], ["Ga", 0.6667, 0.3333, 0.2167], ["Ga", 0.8333, 0.6667, 0.2167], ["Ga", 0.8333, 0.1667, 0.2167], ["N", 0.1667, 0.6667, 0.2301], ["N", 0.3333, 1.0, 0.2301], ["N", 0.1667, 0.1667, 0.2301], ["N", 0.3333, 0.5, 0.2301], ["N", 0.5, 0.8333, 0.2301], ["N", 0.5, 0.3333, 0.2301], ["N", 0.6667, 0.6667, 0.2301], ["N", 0.8333, 1.0, 0.2301], ["N", 0.6667, 0.1667, 0.2301], ["N", 0.8333, 0.5, 0.2301], ["N", 0.0, 0.8333, 0.2301], ["N", 1.0, 0.3333, 0.2301], ["H", 0.3333, 1.0, 0.2514], ["H", 0.1667, 0.1667, 0.2514], ["H", 0.3333, 0.5, 0.2514], ["H", 0.5, 0.8333, 0.2514], ["H", 0.6667, 0.6667, 0.2514], ["H", 0.6667, 0.1667, 0.2514], ["H", 0.8333, 0.5, 0.2514], ["H", 0.0, 0.8333, 0.2514], ["H", 1.0, 0.3333, 0.2514], ["O", 0.5018, 0.6066, 0.8339], ["O", 0.9481, 0.3238, 0.8022], ["O", 0.6543, 0.8723, 0.8657], ["Ge", 0.2421, 0.9541, 0.9072], ["O", 0.9982, 0.3572, 0.7422], ["O", 0.5819, 0.6026, 0.7139], ["O", 0.8778, 0.5434, 0.8249], ["O", 0.838, 0.873, 0.6128], ["O", 0.973, 0.5563, 0.7217], ["O", 0.045, 0.6458, 0.7772], ["O", 0.8105, 0.1729, 0.8535], ["O", 0.5756, 0.3739, 0.9173], ["Ge", 0.4827, 0.0482, 0.7942], ["O", 0.8377, 0.4782, 0.6706], ["O", 0.6344, 0.819, 0.9631], ["O", 0.6065, 0.8868, 0.6554], ["O", 0.5052, 0.6677, 0.7661], ["O", 0.2895, 0.3192, 0.916], ["Ge", 0.4485, 0.3207, 0.79], ["O", 0.8087, 0.6088, 0.9187], ["O", 0.688, 0.6938, 0.6605], ["Ge", 0.6978, 0.3301, 0.6557], ["O", 0.0305, 0.5186, 0.6229], ["O", 0.4471, 0.914, 0.7703], ["O", 0.1684, 0.7362, 0.8327], ["O", 0.6792, 0.1662, 0.6664], ["O", 0.3883, 0.1229, 0.9149], ["Ge", 0.988, 0.5917, 0.6521], ["Ge", 0.5452, 0.7122, 0.6478], ["Ge", 0.3724, 0.2364, 0.6599], ["O", 0.227, 0.9373, 0.8712], ["O", 0.2372, 0.7227, 0.7319], ["O", 0.4912, 0.0163, 0.8704], ["O", 0.3704, 0.2588, 0.6245], ["Ge", 0.3612, 0.5037, 0.7598], ["Ge", 0.1819, 0.6552, 0.9415], ["O", 0.316, 0.3294, 0.8091], ["Ge", 0.8454, 0.7863, 0.6429], ["O", 0.1153, 0.7549, 0.6651], ["O", 0.1195, 0.2811, 0.9625], ["Ge", 0.3222, 0.875, 0.8516], ["O", 0.6962, 0.5894, 0.8634], ["O", 0.5311, 0.83, 0.7204], ["Ge", 0.1878, 0.5152, 0.6396], ["O", 0.4071, 0.9981, 0.7148], ["Ge", 0.813, 0.168, 0.8178], ["O", 0.0798, 0.1887, 0.7753], ["O", 0.7969, 0.6581, 0.7757], ["Ge", 0.8689, 0.5604, 0.79], ["O", 0.5029, 0.9979, 0.9624], ["Ge", 0.4122, 0.877, 0.735], ["O", 0.2362, 0.7943, 0.916], ["O", 0.3709, 0.9844, 0.8216], ["Ge", 0.7996, 0.5504, 0.8846], ["Ge", 0.5588, 0.4876, 0.8416], ["O", 0.8346, 0.1949, 0.9624], ["Ge", 0.8651, 0.3066, 0.8802], ["O", 0.301, 0.4959, 0.7233], ["Ge", 0.0204, 0.0729, 0.8045], ["O", 0.9454, 0.3727, 0.9126], ["O", 0.9834, 0.9086, 0.663], ["Ge", 0.0766, 0.7057, 0.7432], ["O", 0.3338, 0.3332, 0.684], ["O", 0.2879, 0.1755, 0.9601], ["O", 0.4208, 0.3849, 0.7582], ["Ge", 0.1008, 0.1184, 0.9421], ["O", 0.7858, 0.8593, 0.7437], ["O", 0.8929, 0.667, 0.627], ["Ge", 0.4107, 0.288, 0.9337], ["Ge", 0.0565, 0.3331, 0.7753], ["O", 0.6611, 0.1358, 0.801], ["Ge", 0.29, 0.4624, 0.8984], ["O", 0.9944, 0.9765, 0.9646], ["O", 0.7419, 0.3721, 0.8772], ["O", 0.5096, 0.4574, 0.9591], ["O", 0.1124, 0.1203, 0.8362], ["O", 0.006, 0.4375, 0.8584], ["Ge", 0.6098, 0.7448, 0.7365], ["O", 0.8478, 0.0341, 0.809], ["O", 0.9996, 0.162, 0.9202], ["Ge", 0.6146, 0.9814, 0.8864], ["O", 0.3178, 0.6722, 0.6251], ["Ge", 0.8532, 0.3906, 0.7384], ["O", 0.1683, 0.9383, 0.6179], ["O", 0.5432, 0.2944, 0.674], ["O", 0.1746, 0.3657, 0.6257], ["O", 0.9735, 0.6589, 0.8763], ["O", 0.5269, 0.8594, 0.9133], ["Ge", 0.6483, 0.0448, 0.6392], ["Ge", 0.1434, 0.9188, 0.6537], ["Mg", 0.1377, 0.5217, 0.7124], ["O", 0.6937, 0.3574, 0.6213], ["O", 0.7055, 0.3692, 0.9628], ["O", 0.4322, 0.3225, 0.8571], ["O", 0.2157, 0.5388, 0.9178], ["Ge", 0.5155, 0.8596, 0.949], ["O", 0.7305, 0.2756, 0.7174], ["Ge", 0.6881, 0.5, 0.9461], ["O", 0.4634, 0.587, 0.8903], ["Mg", 0.9618, 0.7964, 0.9437], ["O", 0.5475, 0.6653, 0.613], ["O", 0.7965, 0.6597, 0.9657], ["Mg", 0.5652, 0.2081, 0.8934], ["Ge", 0.2628, 0.2818, 0.8446], ["O", 0.4033, 0.5936, 0.6685], ["O", 0.5991, 0.4336, 0.8094], ["O", 0.1091, 0.5188, 0.6711], ["Ge", 0.5004, 0.7073, 0.8628], ["O", 0.3644, 0.7406, 0.8589], ["O", 0.3439, 0.7099, 0.9614], ["Ge", 0.9783, 0.291, 0.9411], ["O", 0.0557, 0.4922, 0.9604], ["O", 0.0086, 0.9244, 0.7895], ["Ge", 0.9034, 0.8245, 0.762], ["O", 0.1055, 0.7537, 0.9622], ["Mg", 0.5608, 0.156, 0.7012], ["Ge", 0.0273, 0.5974, 0.8477], ["O", 0.2112, 0.3746, 0.8661], ["O", 0.5011, 0.021, 0.6217], ["O", 0.0259, 0.829, 0.7371], ["O", 0.7842, 0.4076, 0.7696], ["O", 0.2752, 0.0626, 0.671], ["O", 0.2193, 0.4869, 0.778], ["O", 0.8049, 0.1231, 0.6214], ["Ge", 0.4201, 0.5023, 0.6974], ["O", 0.1029, 0.9721, 0.9206], ["O", 0.7161, 0.1481, 0.9008], ["O", 0.4445, 0.1704, 0.7786]]}, "definitions": "The barrier for holes is the channel's valence edge less the insulator's, and that for electrons is the insulator's conduction edge less the channel's. By our own rule, the glass's valence edge passes over one filled level for every 20 anions, which in oxides usually puts it 0.2 to 0.7 eV under the highest, and with nitrogen can put it further. Its conduction edge passes over up to as many empty levels that are spread over fewer than ten atoms.", "run_times": ["r²SCAN and HSE06 on the channel's crystal (4 atoms): 11 s on 16 vCPUs (Intel Xeon).", "melt, quench and vibrations of the glass with PET-MAD, 6 runs (116 atoms): 2,576 to 3,053 s each on 4 vCPUs (AMD EPYC).", "r²SCAN relaxation of the glass in the DFT code, 6 runs (116 atoms): 198 to 528 s each on 16 vCPUs (AMD EPYC, Intel Xeon).", "levels of the glass in the DFT code, once with HSE06 and twice with dielectric-dependent PBE0, 6 runs (116 atoms): 455 to 645 s each on 16 vCPUs (AMD EPYC).", "melt and quench of the insulator on the channel with PET-MAD, 10 runs (296 atoms): 809 to 2,228 s each on 16 vCPUs (AMD EPYC, Intel Xeon).", "r²SCAN relaxation of the stack in the DFT code, 10 runs (386 atoms): 384 to 1,216 s each on 16 vCPUs (Intel Xeon)."]}